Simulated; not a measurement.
{"formula": "CsAgMnTe3", "space_group": "P2_1/m", "property": "electric field gradients and quadrupole couplings", "method": {"name": "r²SCAN+rVV10", "program": "dft", "known_error": "In our tests on 74 crystals, none a known magnet or with a U, 83 quadrupole couplings lay typically 10% from the measured ones, but small ones can be far off, and in four salts with nearly degenerate d orbitals Fe's Mössbauer splittings were mostly 1.6 to 3 times too large."}, "notes": ["The gradients are for atoms at rest. Vzz is the tensor's principal value of largest size. A coupling is the size of eQVzz/h, for the isotope's tabulated quadrupole moment Q (Stone, IAEA, INDC(NDS)-0833, 2021). A site's number counts its element's sites in the structure's order.", "Spin–orbit coupling is left out, which can move the gradients at and beside Te. In our tests it moved some heavy elements' by next to nothing, and Bi's in Bi₂Se₃ by over half.", "The gradients are those of the magnetic state, whose order, uneven filling of the orbitals or slight distortion can give a site a gradient or an asymmetry that the structure's symmetry forbids. Where it makes a site's atoms differ, the largest is given. An NQR line leaves out the hyperfine field of that order, which would split it.", "The remaining notes are on the crystal's structure and ground state.", "r²SCAN+rVV10 can give a metal moments that are too large, or that the real one lacks, and can choose the wrong order."], "caution": "Some of these results are doubtful; see the notes after them.", "structure": {"cell": {"a": 9.233, "b": 4.149, "c": 10.759, "beta": 113.03}, "sites": [["Cs", "2e", 0.248, 0.25, 0.283], ["Ag", "2e", 0.0605, 0.25, 0.5986], ["Mn", "2e", 0.688, 0.25, 0.1487], ["Te", "2e", 0.1257, 0.25, 0.8772], ["Te", "2e", 0.5202, 0.25, 0.8744], ["Te", "2e", 0.7365, 0.25, 0.4181]], "relaxed_in": "r²SCAN+rVV10", "starting_structure": "a calculated one from the Alexandria database"}, "values": {"sites": {"Cs": {"Vzz_1e21_V_per_m2": 6.52, "asymmetry": 0.54, "isotope": "133Cs", "quadrupole_coupling_size_MHz": 0.541, "highest_NQR_line_MHz": 0.112}, "Ag": {"Vzz_1e21_V_per_m2": -1.69, "asymmetry": 0.51}, "Mn": {"Vzz_1e21_V_per_m2": -1.16, "asymmetry": 0.58, "Vzz_axis": "along c", "isotope": "55Mn", "quadrupole_coupling_size_MHz": 9.28, "highest_NQR_line_MHz": 2.63}, "Te1": {"Vzz_1e21_V_per_m2": -13.2, "asymmetry": 0.6}, "Te2": {"Vzz_1e21_V_per_m2": -17.5, "asymmetry": 0.36}, "Te3": {"Vzz_1e21_V_per_m2": 8.37, "asymmetry": 0.7}}}, "ground_state": {"method": "r²SCAN+rVV10", "program": "dft", "energy_above_hull_meV_per_atom": 92, "magnetic_order": "ferromagnetic", "kind_of_order_is_decided_in_this_method": false}, "notes_on_the_results": {"notes": ["By Löwdin's projections, Mn's d orbitals hold 5.47 electrons, and dxy + dx²−y² − (dxz + dyz)/2 − dz² is −0.04, with z along the axis of Vzz. These counts move charge from anions to cations, so they compare only between sites with like neighbours, and to about 0.03 electron. A positive imbalance makes Vzz more positive, but uneven p orbitals, which aren't counted, often outweigh it.", "At Cs, Ag, Te1, Te2 and Te3, a coarser mesh of k-points may change the gradient by up to a quarter, or by 0.04 × 10²¹ V/m² where it is small.", "The remaining notes are on the crystal's structure and ground state.", "The magnetic order is undecided, since the lowest states are too close to rank with confidence."]}, "run_times": {"this_property": ["r²SCAN+rVV10 single point with electric field gradients, 2 runs (12 atoms, spin-polarised): 81 s (240 k-points) and 3.1 min (546 k-points) on 16 vCPUs (Intel Xeon).", "r²SCAN+rVV10 single point (12 atoms, 288 k-points, spin-polarised): 2.5 min on 16 vCPUs (Intel Xeon).", "Together these used 1.9 vCPU-hours."]}}